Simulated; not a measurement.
{"formula": "CuAlO2", "space_group": "P6_3/mmc", "property": "point defect", "of": {"defect": "F on O's site"}, "method": {"name": "r²SCAN supercell at one k-point, searched from several starting structures in PBEsol, corrected for its size, and set against HSE06's band edges", "program": "VASP 6.6.1, with our DFT code for the band edges and the permittivity, and pydefect 0.10.1 for the correction", "known_error": "Twenty donors' levels were 0.15 eV from measured ones on average, but the seven deeper than 0.1 eV were 0.4 off and the worst 1.4; formation energies were 0.5 eV off for Schottky and Frenkel pairs, nearly all in halides, and a like calculation of neutral oxygen vacancies was 0.8 eV off."}, "notes": ["Charges from +1 to −1 were calculated, in a supercell of 96 atoms whose images lie 9.9 Å apart. There, at one mean-value k-point, away from Γ, VASP relaxed ten defect structures with PBEsol, and then, with r²SCAN, the best at each charge that the defect held. A relaxation stops, often at its first step in the second functional, once it is predicted to gain under 4 meV more in the first or 8 meV in the second, and that gain is counted. One that runs out of steps may have up to 50 meV left. The size correction (after Kumagai and Oba) uses a static permittivity of 6.7 to 10.2 by axis.", "F₂ and O₂ are taken as no richer than at 1000 K and 1 bar, and all else is at 0 K.", "The remaining notes are on the crystal's structure and ground state.", "r²SCAN puts Cu's and Ag's filled d levels too high, so such a compound's gap is typically 0.8 to 1.5 eV too narrow, and can close."], "caution": "Some of these results are doubtful; see the notes after them.", "values": {"host_band_gap_eV": 3.49, "stable_charges": null, "transition_levels": [{"charges": "+1/0", "above_valence_band_eV": null, "below_conduction_band_eV": null}, {"charges": "0/-1", "above_valence_band_eV": null, "below_conduction_band_eV": null}], "formation_energy_with_fermi_level_at_valence_band_top_eV": {"+1": 0.63, "0": null, "-1": 6.7}, "formation_energy_with_fermi_level_in_mid_gap_eV": null, "growth_for_these_energies": {"favours_the_defect": "most", "chemical_potentials_from_elements_at_0_K_eV": {"F": -3.28, "O": -1.76}, "in_equilibrium_with": ["elemental Cu", "solid Al₂O₃ from the Materials Project", "solid AlF₃ from the Materials Project"]}, "unpaired_electrons": {"+1": 0, "0": 1, "-1": 0}}, "structure": {"cell": {"a": 2.845, "c": 11.295}, "sites": [["Cu", "2c", "1/3", "2/3", 0.25], ["Al", "2a", 0, 0, 0], ["O", "4f", "1/3", "2/3", 0.0853]], "relaxed_in": "r²SCAN", "starting_structure": "a measured one from the Crystallography Open Database"}, "ground_state": {"method": "r²SCAN", "program": "our DFT code", "energy_above_hull_meV_per_atom": 0, "magnetic_order": "none"}, "notes_on_the_results": {"notes": ["Aligned by the mean electrostatic potential, HSE06's valence-band top lies 0.86 eV below r²SCAN's, and its conduction-band bottom 0.35 eV above r²SCAN's, whose gap is 2.28 eV with the supercell's settings. Unless it is said below, a deep level stays put while those edges move, so its depth changes by that edge's shift.", "The charges' crossing (+1/−1) lies 3.03 eV above the valence-band top.", "At a charge of +1, it has 1 Cu at 1.94 Å and 3 Al at 2.04 Å, where O had 1 Cu at 1.86 Å and 3 Al at 1.90 Å. At a charge of −1, it has 3 Al at 1.92 Å and 1 Cu at 2.22 Å, where O had 1 Cu at 1.86 Å and 3 Al at 1.90 Å. At a charge of 0 the defect has the localised electron. 31% of its orbital is on one Cu, with 7% on one O and 13% in all on two more Cu nearby. The first Cu's bond to O, of 1.83 Å, lengthens by 0.06 Å, and its bond to F, of 1.94 Å, lengthens by 0.19 Å.", "The following capture's numbers are only for information, and aren't settled, since the energy of one of its two charges isn't. At a charge of 0 the defect can capture a hole from the valence-band top, which frees 2.69 eV. The atoms then move, by 2.1 amu^½ Å in mass-weighted distance, and give 0.50 eV to phonons, so the emission peaks at 2.19 eV. Of that relaxation, 0.13 eV is the correction for the cell's size, mostly for the ions' polarisation beyond it. The motion and its forces are only those within the cell. By the forces that set off that motion, the phonons' mean energy is 65 meV, and so the Huang–Rhys factor is 7.7. That makes the band 0.42 eV wide at half its height in the cold, and 0.46 eV at 300 K. The two states' parabolas cross 2.4 eV up, which is the classical barrier to capture without light. Any error in HSE06's gap passes into these energies.", "At a charge of 0 the electron is loosely trapped. In our tests such ones came out up to 1.1 eV deeper than in HSE06, so that charge's energy and levels aren't settled. That charge may be the lowest in mid-gap, so the energy there isn't settled.", "These numbers aren't settled, and are only for information. The charges that came out stable are +1, 0 and −1. With the Fermi level at the valence-band top, the formation energy came out at 3.32 eV at a charge of 0. A localised carrier's energy is from an orbital of the distorted cell without it, and moves with its band edge from r²SCAN to HSE06. Counted from the valence-band top, the runs put the level (+1/0) at 2.69 eV and the level (0/−1) at 3.38 eV. In mid-gap the formation energy came out at 2.38 eV.", "Only the nearest neighbours are listed, so longer bonds may be left out. HSE06 often makes so wide a gap too narrow, by a few tenths of an eV or, in the widest, by over 2 eV, so levels may lie further from one edge or both than is given, and one just inside the true gap may be missed. The edges' error also passes into the formation energies of charged states, and of those with a shallow or localised carrier."]}, "run_times": {"this_property": ["Our DFT code, r²SCAN single point (8 atoms, 128 k-points): 3 s on 4 vCPUs (AMD EPYC 9R45).", "Our DFT code, HSE06 single point with band energies (8 atoms, 128 k-points, bands at 4 k-points): 19 s on 16 vCPUs (Intel Xeon).", "Our DFT code, r²SCAN single point with band energies (8 atoms, 300 k-points, bands at 4 k-points): 5 s on 4 vCPUs (Intel Xeon 6975P-C).", "Our DFT code, r²SCAN DFPT Γ-point phonons, permittivity and Born charges with their ground state (8 atoms, 300 k-points, further k-points of its own for the field's response): 28 s on 4 vCPUs (AMD EPYC 9R45).", "pydefect, finite-size charge corrections, 13 runs: 2 to 4 s each on 4 vCPUs (AMD EPYC), summing to 38 s.", "Its runs, timed or not, include those on the perfect crystal, and any on an element, but not those behind its hull of competing phases."]}}